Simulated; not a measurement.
{"formula": "LaNbRh2Bi2", "space_group": "Pmn2_1", "property": "relaxed structure and formation energy", "method": {"name": "r²SCAN", "program": "dft", "known_error": "On compounds other than oxides and halides in our tests, it missed measured formation enthalpies by 0.06 eV per atom and volumes by 1.6% on average. Its competing phases and elements may have used any of our builds. Put on one zero, their energies agreed within 0.13 meV per atom in nine of ten, but about one magnetic run in fifty ended in another state."}, "notes": ["The values with spin–orbit coupling rest on a further run, with no atom moved. All the others leave it out. In our tests on four compounds of Pb, formation energies lay 0.12 eV per atom below measured enthalpies on average without the coupling, and 0.03 below with it.", "The hull is built from a list of measured and predicted phases of these elements, in the same method. Most of those were relaxed by a learned potential and then loosely by DFT, which in a few left the potential's cell as it was.", "In our tests the cohesive energies of 22 transition metals missed by 0.4 eV per atom on average, and a compound carries its elements' errors in proportion.", "Without spin–orbit coupling, which lowers free atoms of Tl, Pb, Bi and Po, the cohesive energy is too high.", "A label such as Rh1 counts that element's sites, in the structure's order.", "Our list of phases has no other structure of this formula, so none was compared."], "caution": "Some of these results are doubtful; see the notes after them.", "values": {"formation_energy_eV_per_atom": -0.64, "energy_above_hull_meV_per_atom": 67, "cohesive_energy_eV_per_atom": 4.94, "band_gap_eV": 0.74, "gap_is_direct": false, "least_direct_gap_eV": 0.82, "density_g_per_cm3": 9.98, "volume_Å3_per_atom": 23.73, "magnetic_order": "none", "formation_energy_with_spin_orbit_eV_per_atom": -0.598, "band_gap_with_spin_orbit_eV": 0.69, "least_direct_gap_with_spin_orbit_eV": 0.77, "dimensions_of_bonding": 3, "is_polar": true, "nearest_neighbours_Å": {"Nb–Rh": 2.44, "Rh–Bi": 2.68, "La–Rh": 2.95}, "neighbours": {"La": "4 Rh (2 at 2.95, 1 at 3.10 and 1 at 3.17 Å) and 6 Bi (1 at 3.28, 3 at 3.34 and 2 at 3.37 Å)", "Nb": "4 Rh (1 at 2.44, 1 at 2.66 and 2 at 2.81 Å) and 6 Bi at 3.19 to 3.39 Å", "Rh1": "3 Nb (1 at 2.66 and 2 at 2.81 Å), 4 Bi (1 at 2.68, 1 at 2.79 and 2 at 2.82 Å) and 1 La at 3.17 Å", "Rh2": "1 Nb at 2.44 Å, 4 Bi (2 at 2.78, 1 at 2.85 and 1 at 3.38 Å) and 3 La (2 at 2.95 and 1 at 3.10 Å)", "Bi1": "4 Rh (2 at 2.78, 1 at 2.79 and 1 at 3.38 Å), 2 Nb at 3.24 Å and 4 La (1 at 3.28, 1 at 3.34 and 2 at 3.37 Å)", "Bi2": "4 Rh (1 at 2.68, 2 at 2.82 and 1 at 2.85 Å), 4 Nb (2 at 3.19, 1 at 3.22 and 1 at 3.39 Å) and 2 La at 3.34 Å"}, "lowest_mixture_of_other_formulas": [{"formula": "NbRh3", "space_group": "P6_3/mmc", "share_of_atoms": 0.4, "formation_energy_eV_per_atom": -0.582, "structure_is_from": "the Materials Project"}, {"formula": "LaBi", "space_group": "Fm-3m", "share_of_atoms": 0.333, "formation_energy_eV_per_atom": -1.312, "structure_is_from": "the Materials Project"}, {"formula": "Bi", "share_of_atoms": 0.167}, {"formula": "Nb2Rh", "space_group": "P4_2/mnm", "share_of_atoms": 0.1, "formation_energy_eV_per_atom": -0.365, "structure_is_from": "Alexandria"}], "energy_above_that_mixture_meV_per_atom": 67}, "structure": {"cell": {"a": 4.607, "b": 9.353, "c": 6.61}, "sites": [["La", "2a", 0, 0.1225, 0], ["Nb", "2a", 0, 0.6157, 0.0229], ["Rh", "2a", 0, 0.3969, 0.2805], ["Rh", "2a", 0, 0.8326, 0.2287], ["Bi", "2a", 0, 0.1408, 0.4958], ["Bi", "2a", 0, 0.6195, 0.5364]], "relaxed_in": "r²SCAN", "before_relaxation": {"source": "a calculated one from the Open Quantum Materials Database", "space_group": "Pmn2_1", "cell": {"a": 4.625, "b": 9.338, "c": 6.636}, "sites": [["La", "2a", 0, 0.1232, 0], ["Nb", "2a", 0, 0.6176, 0.0183], ["Rh", "2a", 0, 0.3954, 0.2767], ["Rh", "2a", 0, 0.8399, 0.2315], ["Bi", "2a", 0, 0.1383, 0.4952], ["Bi", "2a", 0, 0.6199, 0.5328]]}}, "notes_on_the_results": {"notes": ["DFT reaches this structure both by itself and after a learned potential has taken the relaxation's first steps. No distortion of lower symmetry was looked for, except any that an order of spins or orbitals brings, so the crystal may be unstable against one.", "The formation energy is relative to double hcp La, bcc Nb, fcc Rh and rhombohedral Bi.", "No moments survive from a start with parallel spins.", "The band gap is indirect, from Γ to a point near k = (0, 0, 0.44). The least direct gap lies at Γ. Here k is in the reciprocal axes of the conventional cell.", "Spin–orbit coupling changes the gap by at most a third, and on average narrows the direct gaps by under a third of the least one, so the bands are taken not to be inverted by it.", "Spin–orbit coupling narrows the gap in r²SCAN little, if at all. In our tests on such compounds of Pb, Bi or Po, that gap was typically 20 to 30% narrower than HSE06's, which may itself be too wide."]}, "run_times": {"relaxation_and_ground_state": ["The learned potential PET-MAD, first guess at the structure, which DFT may not use (12 atoms): 12 s on 4 vCPUs (AMD EPYC).", "r²SCAN single point, 6 runs (12 atoms): from 25 s (54 k-points) to 54 s (140 k-points) on 4 vCPUs (Intel Xeon), summing to 4.3 min.", "r²SCAN relaxation (12 atoms, 105 k-points, 6 steps): 32 s on 16 vCPUs (Intel Xeon).", "r²SCAN relaxation (12 atoms, 36 k-points, 5 steps): 38 s on 4 vCPUs (Intel Xeon).", "r²SCAN single point with band energies (12 atoms, 90 k-points, bands at 85 k-points): 24 s on 16 vCPUs (Intel Xeon).", "r²SCAN single point with band energies, 2 runs (12 atoms, 90 k-points): 36 s (bands at 8 k-points) and 42 s (bands at 7 k-points) on 4 vCPUs (Intel Xeon).", "r²SCAN+SOC single point with band energies, 2 runs (12 atoms, 54 k-points): 19 s (with a search for the band edges over many further k-points) and 38 s (bands at 12 k-points) on 16 vCPUs.", "Together these used 56 vCPU-minutes."]}}